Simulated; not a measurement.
{"series": "Responses to fields and strains: AlN with n Gd on cation sites, in a cell of 48 formula units, as a film at -2% strain", "what_changes": "the number n", "about": "These values are gathered from the members' own records, and the series may have further members that aren't given here. A pair of members is compared in the methods that have both. The methods disagree on it if two put it in opposite orders, each by more than any stated margin, and it's otherwise too close to tell if one is within that margin. Signs are counted likewise. A percentage is null where the mean size is within the margin. Agreement between methods doesn't show that they're right.", "quantities": [{"quantity": "the wurtzite phase's static permittivity along c", "methods_and_checks": ["DFT, for one domain at 0 K, from structures that the learned potential PET-MAD proposed. Each functional has its own relaxations. Against measurements, the static permittivity of stress-free cells in r²SCAN+rVV10 had errors of −35 to +15% (9 values) in AlN and its alloys."], "members": [{"member": "n = 0 (Al48N48)", "r²SCAN+rVV10": 8.81, "r²SCAN": 8.84, "PBEsol": 9.41, "LDA": 9.16}, {"member": "n = 4 (Al44Gd4N48)", "r²SCAN+rVV10": 9.88, "r²SCAN": 9.92, "PBEsol": 10.51, "LDA": 10.26}, {"member": "n = 8 (Al40Gd8N48)", "r²SCAN+rVV10": 10.95, "r²SCAN": 11.01, "PBEsol": 11.6, "LDA": 11.36}, {"member": "n = 16 (Al32Gd16N48)", "r²SCAN+rVV10": 12.75, "r²SCAN": 12.82, "PBEsol": 13.4, "LDA": 13.15}], "agreement": {"margin": 0.05, "all methods": {"on_each_member's_sign": {"agree": 4, "disagree": 0}, "on_each_pair's_order": {"agree": 6, "disagree": 0}}, "r²SCAN against r²SCAN+rVV10": {"on_each_member's_sign": {"agree": 4, "disagree": 0}, "on_each_pair's_order": {"agree": 6, "disagree": 0}, "mean_difference": 0.05, "mean_absolute_difference_as_percent_of_the_mean_size": 0.5, "mean_absolute_difference_in_changes_between_members_as_percent_of_their_mean_size": 1.1}, "PBEsol against r²SCAN+rVV10": {"on_each_member's_sign": {"agree": 4, "disagree": 0}, "on_each_pair's_order": {"agree": 6, "disagree": 0}, "mean_difference": 0.632, "mean_absolute_difference_as_percent_of_the_mean_size": 6.0, "mean_absolute_difference_in_changes_between_members_as_percent_of_their_mean_size": 1.3}, "LDA against r²SCAN+rVV10": {"on_each_member's_sign": {"agree": 4, "disagree": 0}, "on_each_pair's_order": {"agree": 6, "disagree": 0}, "mean_difference": 0.385, "mean_absolute_difference_as_percent_of_the_mean_size": 3.6, "mean_absolute_difference_in_changes_between_members_as_percent_of_their_mean_size": 1.6}}}, {"quantity": "the wurtzite phase's e33, in C/m²", "methods_and_checks": ["DFT, for one domain at 0 K, from structures that the learned potential PET-MAD proposed. Each functional has its own relaxations. Against measurements, the constants e of stress-free cells in r²SCAN+rVV10 had errors of −13 to +24% (14 values) in AlN and its alloys."], "members": [{"member": "n = 0 (Al48N48)", "r²SCAN+rVV10": 1.18, "r²SCAN": 1.13, "PBEsol": 1.24, "LDA": 1.3}, {"member": "n = 4 (Al44Gd4N48)", "r²SCAN+rVV10": 1.23, "r²SCAN": 1.18, "PBEsol": 1.29, "LDA": 1.35}, {"member": "n = 8 (Al40Gd8N48)", "r²SCAN+rVV10": 1.19, "r²SCAN": 1.14, "PBEsol": 1.27, "LDA": 1.32}, {"member": "n = 16 (Al32Gd16N48)", "r²SCAN+rVV10": 1.31, "r²SCAN": 1.25, "PBEsol": 1.39, "LDA": 1.45}], "agreement": {"margin": 0.015, "all methods": {"on_each_member's_sign": {"agree": 4, "disagree": 0}, "on_each_pair's_order": {"agree": 5, "disagree": 0, "too_close_to_tell": 1}}, "r²SCAN against r²SCAN+rVV10": {"on_each_member's_sign": {"agree": 4, "disagree": 0}, "on_each_pair's_order": {"agree": 5, "disagree": 0, "too_close_to_tell": 1}, "mean_difference": -0.0525, "mean_absolute_difference_as_percent_of_the_mean_size": 4.3, "mean_absolute_difference_in_changes_between_members_as_percent_of_their_mean_size": 7.0}, "PBEsol against r²SCAN+rVV10": {"on_each_member's_sign": {"agree": 4, "disagree": 0}, "on_each_pair's_order": {"agree": 5, "disagree": 0, "too_close_to_tell": 1}, "mean_difference": 0.07, "mean_absolute_difference_as_percent_of_the_mean_size": 5.7, "mean_absolute_difference_in_changes_between_members_as_percent_of_their_mean_size": 18.6}, "LDA against r²SCAN+rVV10": {"on_each_member's_sign": {"agree": 4, "disagree": 0}, "on_each_pair's_order": {"agree": 5, "disagree": 0, "too_close_to_tell": 1}, "mean_difference": 0.128, "mean_absolute_difference_as_percent_of_the_mean_size": 10.4, "mean_absolute_difference_in_changes_between_members_as_percent_of_their_mean_size": 16.3}}}, {"quantity": "the wurtzite phase's d33 with its plane clamped, in pm/V", "methods_and_checks": ["DFT, for one domain at 0 K, from structures that the learned potential PET-MAD proposed. Each functional has its own relaxations. Against measurements, the constants d of stress-free cells in r²SCAN+rVV10 had errors of −22 to +28% (9 values) in AlN and its alloys."], "members": [{"member": "n = 0 (Al48N48)", "r²SCAN+rVV10": 2.65, "r²SCAN": 2.56, "PBEsol": 3.0, "LDA": 3.0}, {"member": "n = 4 (Al44Gd4N48)", "r²SCAN+rVV10": 3.23, "r²SCAN": 3.13, "PBEsol": 3.66, "LDA": 3.66}, {"member": "n = 8 (Al40Gd8N48)", "r²SCAN+rVV10": 3.52, "r²SCAN": 3.4, "PBEsol": 4.05, "LDA": 4.04}, {"member": "n = 16 (Al32Gd16N48)", "r²SCAN+rVV10": 4.89, "r²SCAN": 4.7, "PBEsol": 5.54, "LDA": 5.53}], "agreement": {"margin": 0.05, "all methods": {"on_each_member's_sign": {"agree": 4, "disagree": 0}, "on_each_pair's_order": {"agree": 6, "disagree": 0}}, "r²SCAN against r²SCAN+rVV10": {"on_each_member's_sign": {"agree": 4, "disagree": 0}, "on_each_pair's_order": {"agree": 6, "disagree": 0}, "mean_difference": -0.125, "mean_absolute_difference_as_percent_of_the_mean_size": 3.5, "mean_absolute_difference_in_changes_between_members_as_percent_of_their_mean_size": 4.6}, "PBEsol against r²SCAN+rVV10": {"on_each_member's_sign": {"agree": 4, "disagree": 0}, "on_each_pair's_order": {"agree": 6, "disagree": 0}, "mean_difference": 0.49, "mean_absolute_difference_as_percent_of_the_mean_size": 13.7, "mean_absolute_difference_in_changes_between_members_as_percent_of_their_mean_size": 14.3}, "LDA against r²SCAN+rVV10": {"on_each_member's_sign": {"agree": 4, "disagree": 0}, "on_each_pair's_order": {"agree": 6, "disagree": 0}, "mean_difference": 0.485, "mean_absolute_difference_as_percent_of_the_mean_size": 13.6, "mean_absolute_difference_in_changes_between_members_as_percent_of_their_mean_size": 13.7}}}, {"quantity": "the wurtzite phase's thickness coupling kt², in %", "methods_and_checks": ["DFT, for one domain at 0 K, from structures that the learned potential PET-MAD proposed. Each functional has its own relaxations. Against measurements, the coupling of stress-free cells in r²SCAN+rVV10 had errors of −4 to +94% (7 values) in AlN and its alloys."], "members": [{"member": "n = 0 (Al48N48)", "r²SCAN+rVV10": 3.9, "r²SCAN": 3.6, "PBEsol": 4.3, "LDA": 4.6}, {"member": "n = 4 (Al44Gd4N48)", "r²SCAN+rVV10": 4.3, "r²SCAN": 4.0, "PBEsol": 4.8, "LDA": 5.2}, {"member": "n = 8 (Al40Gd8N48)", "r²SCAN+rVV10": 4.1, "r²SCAN": 3.8, "PBEsol": 4.8, "LDA": 5.0}, {"member": "n = 16 (Al32Gd16N48)", "r²SCAN+rVV10": 5.4, "r²SCAN": 4.9, "PBEsol": 6.1, "LDA": 6.4}], "agreement": {"margin": 0.15, "all methods": {"on_each_member's_sign": {"agree": 4, "disagree": 0}, "on_each_pair's_order": {"agree": 5, "disagree": 0, "too_close_to_tell": 1}}, "r²SCAN against r²SCAN+rVV10": {"on_each_member's_sign": {"agree": 4, "disagree": 0}, "on_each_pair's_order": {"agree": 6, "disagree": 0}, "mean_difference": -0.35, "mean_absolute_difference_as_percent_of_the_mean_size": 7.9, "mean_absolute_difference_in_changes_between_members_as_percent_of_their_mean_size": 12.8}, "PBEsol against r²SCAN+rVV10": {"on_each_member's_sign": {"agree": 4, "disagree": 0}, "on_each_pair's_order": {"agree": 5, "disagree": 0, "too_close_to_tell": 1}, "mean_difference": 0.575, "mean_absolute_difference_as_percent_of_the_mean_size": 13.0, "mean_absolute_difference_in_changes_between_members_as_percent_of_their_mean_size": 23.4}, "LDA against r²SCAN+rVV10": {"on_each_member's_sign": {"agree": 4, "disagree": 0}, "on_each_pair's_order": {"agree": 6, "disagree": 0}, "mean_difference": 0.875, "mean_absolute_difference_as_percent_of_the_mean_size": 19.8, "mean_absolute_difference_in_changes_between_members_as_percent_of_their_mean_size": 19.1}}}, {"quantity": "the wurtzite phase's C33, in GPa", "methods_and_checks": ["DFT, for one domain at 0 K, from structures that the learned potential PET-MAD proposed. Each functional has its own relaxations. Against measurements, the stiffness of stress-free cells in r²SCAN+rVV10 had errors of −16 to +14% (19 values) in AlN and its alloys."], "members": [{"member": "n = 0 (Al48N48)", "r²SCAN+rVV10": 444.0, "r²SCAN": 443.0, "PBEsol": 412.0, "LDA": 432.0}, {"member": "n = 4 (Al44Gd4N48)", "r²SCAN+rVV10": 380.0, "r²SCAN": 378.0, "PBEsol": 352.0, "LDA": 369.0}, {"member": "n = 8 (Al40Gd8N48)", "r²SCAN+rVV10": 337.0, "r²SCAN": 336.0, "PBEsol": 313.0, "LDA": 328.0}, {"member": "n = 16 (Al32Gd16N48)", "r²SCAN+rVV10": 268.0, "r²SCAN": 266.0, "PBEsol": 250.0, "LDA": 262.0}], "agreement": {"margin": 1.5, "all methods": {"on_each_member's_sign": {"agree": 4, "disagree": 0}, "on_each_pair's_order": {"agree": 6, "disagree": 0}}, "r²SCAN against r²SCAN+rVV10": {"on_each_member's_sign": {"agree": 4, "disagree": 0}, "on_each_pair's_order": {"agree": 6, "disagree": 0}, "mean_difference": -1.5, "mean_absolute_difference_as_percent_of_the_mean_size": 0.4, "mean_absolute_difference_in_changes_between_members_as_percent_of_their_mean_size": 0.7}, "PBEsol against r²SCAN+rVV10": {"on_each_member's_sign": {"agree": 4, "disagree": 0}, "on_each_pair's_order": {"agree": 6, "disagree": 0}, "mean_difference": -25.5, "mean_absolute_difference_as_percent_of_the_mean_size": 7.1, "mean_absolute_difference_in_changes_between_members_as_percent_of_their_mean_size": 8.1}, "LDA against r²SCAN+rVV10": {"on_each_member's_sign": {"agree": 4, "disagree": 0}, "on_each_pair's_order": {"agree": 6, "disagree": 0}, "mean_difference": -9.5, "mean_absolute_difference_as_percent_of_the_mean_size": 2.7, "mean_absolute_difference_in_changes_between_members_as_percent_of_their_mean_size": 3.5}}}]}